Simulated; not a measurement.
{"formula": "MgHgSn2As4", "space_group": "I-4", "property": "point defect", "of": {"defect": "Hg on Mg's site"}, "method": {"name": "DD-RSH-CAM supercell at one k-point, with the atoms held where r²SCAN+rVV10 left them after a search in PBEsol, and corrected for its size", "program": "VASP 6.6.1, with our DFT code for the band gap and the permittivities, and pydefect 0.10.1 for the correction"}, "notes": ["Those differ slightly, which adds to the error of any difference between the runs, and can by itself fail a check.", "An electron that might trap itself beside it wasn't sought. Only the nearest neighbours are listed, so longer bonds may be left out.", "The remaining notes are on the crystal's structure and ground state.", "The ground state's two gaps alone don't show whether spin–orbit coupling has inverted the bands."], "caution": "Some of these results are doubtful; see the notes after them.", "values": {"host_band_gap_eV": 0.51, "stable_charges": [0], "transition_levels": []}, "structure": {"cell": {"a": 6.095, "c": 11.921}, "sites": [["Mg", "2a", 0, 0, 0], ["Hg", "2c", 0, 0.5, 0.25], ["Sn", "2b", 0, 0, 0.5], ["Sn", "2d", 0, 0.5, 0.75], ["As", "8g", 0.2467, 0.2518, 0.8766]], "relaxed_in": "r²SCAN+rVV10", "starting_structure": "a calculated one from the Open Quantum Materials Database"}, "ground_state": {"method": "r²SCAN+rVV10", "program": "our DFT code", "energy_above_hull_meV_per_atom": 13, "magnetic_order": "none"}, "notes_on_the_results": {"notes": ["Charges from +2 to −2 were calculated, in a supercell of 48 atoms whose images lie 11.3 Å apart. There, at one mean-value k-point, away from Γ, VASP relaxed 15 defect structures with PBEsol, and then, with r²SCAN+rVV10, the best at each charge that the defect held. A relaxation stops, often at its first step in the second functional, once it is predicted to gain under 4 meV more in the first or 8 meV in the second, and that gain is counted. One that runs out of steps may have up to 50 meV left. The size correction (after Kumagai and Oba) uses a static permittivity of 15.8 to 17.1 by axis, from our DFT code's perturbation theory with r²SCAN. That functional gives this crystal a direct gap of only 0.19 eV, so the permittivity is a rough one, from a coarse k-mesh that avoids the points of high symmetry.", "VASP then ran DD-RSH-CAM on one of the defect's structures and on the perfect cell, with the atoms held. Those are the states that were stable in r²SCAN or might become so, and the hybrid hasn't tested any other charge. The valence-band top is the perfect cell's highest level, moved by r²SCAN's step from its k-point to the true top, and the gap of 0.5 eV is DD-RSH-CAM's by our DFT code. These values leave out spin–orbit coupling, which narrows the ground state's gap by 0.09 eV. DD-RSH-CAM's share of exact exchange falls from 100% at short range to 7% at long range, which is the inverse of the crystal's electronic permittivity, and is half way between at 0.4 Å.", "The defect is neutral at every Fermi level, with no level found in the gap. No positive state was found to be stable in the gap. No negative state was found to be stable in the gap.", "Counting from the valence-band top, the study from r²SCAN+rVV10's energies, in HSE06's gap of 0.5 eV, has no level in the gap.", "At a charge of 0, it has 4 As at 2.62 Å, where Mg had 4 As at 2.60 Å.", "The remaining notes are on the crystal's structure and ground state.", "In r²SCAN+rVV10, a gap as narrow as this crystal's is often half the real one, or less."], "on_the_method": {"known_error": "This sort of defect wasn't checked systematically, but donors' levels deeper than 0.1 eV were 0.4 eV from measured ones on average, and anion vacancies' 0.2 eV."}}, "run_times": {"this_property": ["Our DFT code, r²SCAN DFPT permittivity and Born charges with their ground state (8 atoms, 200 k-points, 8×8×8 k-mesh for the density and further k-points of its own for the field's response): 3.6 min on 16 vCPUs (Intel Xeon).", "Our DFT code, RPA@r²SCAN dielectric matrix at one q-point with its ground state (8 atoms, 4 k-points, 924 empty bands, 150 eV screening cutoff): 23 s on 16 vCPUs (AMD EPYC).", "Our DFT code, DD-RSH-CAM single point (8 atoms, 75 k-points): 67 s on 16 vCPUs (AMD EPYC).", "Our DFT code, DD-RSH-CAM's screened stand-in single point with band energies (8 atoms, 75 k-points, bands at 3 k-points): 97 s on 16 vCPUs (AMD EPYC).", "Our DFT code, r²SCAN single point, 2 runs (8 atoms): 10 s (4×4×4 k-mesh) and 21 s (200 k-points) on 4 vCPUs (Intel Xeon Platinum 8259CL).", "Our DFT code, r²SCAN single point with band energies, 3 runs (8 atoms, 5×5×5 k-mesh): from 15 s (bands at 3 k-points) to 30 s (bands at 97 k-points) on 4 vCPUs (Intel Xeon), summing to 62 s.", "Our DFT code, HSE06 single point (8 atoms, 75 k-points): 71 s on 16 vCPUs (AMD EPYC).", "Our DFT code, HSE06 single point with band energies (8 atoms, 75 k-points, bands at 3 k-points): 2.0 min on 16 vCPUs (AMD EPYC).", "Our DFT code, r²SCAN single point with band energies (8 atoms, 75 k-points, bands at 4 k-points): 12 s on 4 vCPUs (AMD EPYC).", "Our DFT code, r²SCAN DFPT permittivity and Born charges with their ground state (8 atoms, 4×4×4 k-mesh): 3.4 min on 16 vCPUs (AMD EPYC).", "Our DFT code, r²SCAN DFPT Γ-point phonons with their ground state (8 atoms, 4×4×4 k-mesh): 11 min on 16 vCPUs (AMD EPYC).", "pydefect, finite-size charge corrections, 12 runs: 2 to 3 s each on 4 vCPUs (AMD EPYC), summing to 29 s.", "Its runs, timed or not, include those on the perfect crystal, and the semilocal search for the defect's structures."]}}